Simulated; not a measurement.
{"step": "AlI3* → AlI2* + I*", "covered_by": "Cl*, 8 in the cell, or 7.8 a nm²", "face": "IrAl(110)", "about": "Part of a network of reactions for the thermal atomic layer deposition of IrAl on itself. The slab was cut from the crystal at rev-vdW-DF2's lattice (a = 3.006 Å), and is 6.5 Å thick, with its lowest 50% of atoms held and Al and Ir outermost. In rev-vdW-DF2 it had the lowest surface energy, by only 1 to 3%, of 8 endings of 5 low-index faces that aren't polar, each in its smallest cell, at chemical potentials midway between those of the film's equilibria with its two neighbouring solids. In rev-vdW-DF2's tests of this slab with Cl, CO and an adatom, a finer k-mesh than the energies' moved an energy of adsorption by up to 0.04 eV (2.2%), a wider cell (where the site was the same) by 0.02 eV (1.0%), and more held layers by 0.08 eV (4.1%), where the percentages are of those energies' mean size.", "method": "Plane-wave PAW DFT in our DFT code. rev-vdW-DF2 made the structures and vibrations, from starts that learned potentials proposed, and r²SCAN+rVV10, optB88-vdW and RPBE are single points on those structures. optB88-vdW is close kin to rev-vdW-DF2, so their agreement shows little. RPBE has no dispersion, so it binds large fragments too weakly, to the slab and to each other. A star marks what is adsorbed. Energies are electronic, with no zero-point energy unless they say so. PET-MAD ran with D3 dispersion. The slab is Al32Ir32, with its lowest 32 atoms held, in a cell of 1.02 nm² by 25 Å, with a dipole correction. Its k-mesh is 2×2 shifted for structures and 3×3 for energies, which are extrapolated from a Gaussian smearing of 0.2 eV. Each energy had a search for lower electronic states. rev-vdW-DF2's also tested for a magnet, and the other methods have spin only where it found one. In a bond or a structure the slab's atoms are marked (s) and the layer's (l), and z is from the slab's highest atom under the layer alone. Atoms count as bonded within 1.22 times the sum of their covalent radii plus 0.1 Å, and hollows of different stacking aren't told apart. Wavenumbers are with the slab held still, so by the reduced mass the stretch of a bond to one of its atoms is too low, by up to about half where that atom is much the lighter. The layer is held still too, so the stretch of a heavy atom's bond to one of its light atoms can be several times too low. The layer's copies are spectators, and whatever the equation names is added to them. Every structure has that same count, which stay whole on the slab but are arranged anew, and its energy is taken against the layer alone, as its own search arranged it, which needn't be the lowest way. What is added can squeeze the spectators into the rest of a small cell, which can cost more than on a wide face at this coverage. Only a metal atom that is added, bare or in a complex, may bond to spectators, and not if one of its ligands is their like. Any other bond to one counts as another species, and so as another step. Whether such a layer would form, or last at a process's temperature, isn't tested here. Each reactant and product is at its lowest found, in a cell of its own with the whole layer. But AlI3* was sought by landing the free molecule, so a lower form may lie behind a barrier. A path may pass through such a form, and the values still count from the given one.", "the_layer_alone_in_rev-vdW-DF2": {"copies_by_their_bonds": {"Cl to 2 Al and 1 Ir": 8}}, "search": "The learned potential PET-MAD began 18 scans and 40 guesses with the bonds half made, tried tops in 80 further arrangements of the spectators, and refined the lowest. DFT tried 2 of its lowest paths, and a lower one may exist. Moves between sites, of the spectators too, are taken to be faster than the step.", "known_errors": ["Against 15 barriers of small molecules on Ru, Rh, Ir and NiAl, derived from measurements (three are those of functionals that match molecular beams, one of them RPBE), the mean absolute error was 0.41 eV (46% of the mean size) in rev-vdW-DF2, 0.50 (55%) in r²SCAN+rVV10, 0.35 (39%) in optB88-vdW and 0.16 (18%) in RPBE. On average rev-vdW-DF2 put the 7 from the gas 0.56 eV (77%) too low, the 5 splittings on the surface 0.29 eV (31%) too low and the 3 recombinations 0.28 eV (22%) too high. In rev-vdW-DF2, 29 differences between them of over 0.2 eV (0.87 on average) were 58% off, and 86% had the right sign. So rev-vdW-DF2 missed our pass mark (0.2 eV and 25%, with differences under 50% off and 85% right in sign). RPBE met it. Trends between faces are barely tested. No measured case had a halogen, a precursor or a large ligand, or was on Mo or a silicide.", "In all 26 whole reactions that were checked against tabulated enthalpies (of metal halides, carbonyls and RuO₄), all four methods put the way from the gaseous precursor to the film too far uphill, by a mean 1.6 to 1.9 eV a molecule (47% to 57% of the mean size). Their spread doesn't show this error, and how it's shared among the steps is unknown.", "That check is of clean faces. Among spectators only two values were checked, water's binding among O on Ru and CO's barrier to burning among O on Rh (with 0.44 of a layer, against the measured 0.5), and the mean absolute error was 0.18 eV (20% of the mean size) in rev-vdW-DF2, 0.33 (37%) in r²SCAN+rVV10, 0.18 (21%) in optB88-vdW and 0.27 (30%) in RPBE. These are too few for a pass.", "A lower arrangement may exist. A fragment that is no step's reactant has seldom had such a start.", "Of 161 random states and tops on covered faces, a search twice as long from another seed found one lower by over 0.1 eV for 29 (18%), by 1.12 eV at most, and only a higher one for 25. It found one for 1 of the 2 that had none.", "In 14 random cases with no spin in the narrower cells, VASP's r²SCAN+rVV10 gave the saddles' heights over their two ends within 0.008 eV of this program's on average (1.0% of their mean size), and 0.04 eV at worst."], "outcome": "The top is a saddle that was converged on DFT's forces, with a negative curvature along its mode. DFT relaxations from its two sides gave the structures before and after it. Those could stop at 0.05 eV/Å, so either may be a shelf and no true minimum. The saddle's mode hardly changes the reacting Al–I distance, so it's mainly another motion, such as a turn, a slide or an approach to the slab.", "top_above_the_reactants_eV": {"covered": {"rev-vdW-DF2": 0.47, "r²SCAN+rVV10": 0.42, "optB88-vdW": 0.63, "RPBE": 0.56, "range": "0.21 eV, 40% of their mean size (0.21 eV without RPBE)"}, "clean": {"rev-vdW-DF2": 0.03, "r²SCAN+rVV10": 0.01, "optB88-vdW": 0.05, "RPBE": 0.06}}, "top_above_the_free_molecule_eV": {"covered": {"rev-vdW-DF2": -0.25, "r²SCAN+rVV10": -0.54, "optB88-vdW": -0.23, "RPBE": 1.3, "range": "1.84 eV, 317% of their mean size (0.31 eV without RPBE)", "signs": "differ, but only by RPBE's"}, "clean": {"rev-vdW-DF2": -3.23, "r²SCAN+rVV10": -3.59, "optB88-vdW": -3.14, "RPBE": -1.91}}, "rise_of_the_top_from_the_clean_face_eV": {"rev-vdW-DF2": 2.98, "r²SCAN+rVV10": 3.05, "optB88-vdW": 2.91, "RPBE": 3.21, "range": "0.30 eV, 10% of their mean size (0.14 eV without RPBE)", "signs": "agree"}, "rates": {"about": "By transition-state theory, at kT/h over the highest in free energy of the top and the two sides, with no tunnelling, diffusion or count of equivalent paths. Where two fragments meet, a constant is per site, and is to be multiplied by both coverages. The adsorbate's atoms vibrate harmonically on a rigid slab, with imaginary modes and those under 50 cm⁻¹ raised to that, which understates the entropy of what is loosely bound. They leave out the layer's own vibrations and the entropy of its arrangements. The products apart have no energy here, so no rise to them is counted.", "°C": [200, 300, 400], "forward": {"rev-vdW-DF2_zero_point_change_to_the_top_eV": -0.01, "rev-vdW-DF2_prefactor_over_the_top_at_300_°C_per_s": "2.2e+12", "log10_rate_constant_per_s": {"rev-vdW-DF2": [7.5, 8.4, 9.0], "r²SCAN+rVV10": [8.0, 8.8, 9.3], "optB88-vdW": [5.7, 6.9, 7.7], "RPBE": [6.5, 7.5, 8.3], "range": [2.3, 1.9, 1.6], "range_without_RPBE": [2.3, 1.9, 1.6]}}, "from_the_gas": {"about": "Of an ideal gas that is trapped at every collision, and then either leaves or takes this step, on 15 sites a nm². It assumes a free way to where the path begins, which may be a ready hole in the layer, so the real chance may be orders of magnitude lower.", "collisions_per_site_and_s_at_10_Pa": [4000.0, 3600.0, 3400.0], "log10_chance_per_collision_if_the_way_in_is_free": {"rev-vdW-DF2": [-3.5, -3.7, -3.9], "r²SCAN+rVV10": [-0.5, -1.2, -1.7], "optB88-vdW": [-3.8, -4.0, -4.1], "RPBE": [-20.0, -17.4, -15.5], "range": [19.5, 16.2, 13.8], "range_without_RPBE": [3.3, 2.8, 2.4]}}}, "in_rev-vdW-DF2": {"apart": {"AlI3*": "I to 1 Ir; Al to a spectator's Cl", "I*": "I to 2 Al and 2 Ir"}, "along_the_path": {"before": {"eV_against_the_top_on_the_structures_mesh": -0.29, "parting_Al1–I4_Å": 2.66, "bonded": "I to 1 Ir; Al to a spectator's Cl"}, "top": {"eV_against_the_top_on_the_structures_mesh": 0.0, "parting_Al1–I4_Å": 2.7, "bonded": "I to 1 Ir; Al to a spectator's Cl (×2)"}, "after": {"eV_against_the_top_on_the_structures_mesh": -0.94, "parting_Al1–I4_Å": 4.02, "bonded": "I to 2 Al and 1 Ir; Al to a spectator's Cl (×2)"}}, "at_the_top": {"bonds_to_the_slab_Å": {"I4–Ir(s)": [2.8]}, "own_bonds_Å": {"Al1–I2": 2.54, "Al1–I3": 2.53, "Al1–I4": 2.7}, "bader_charge_e": 0.49, "bader_charges_e": {"Al1": 2.11, "I2": -0.61, "I3": -0.63, "I4": -0.38}, "work_function_eV": {"the_layer_alone": 5.58, "with_it": 6.05}, "wavenumbers_cm-1": "16i 25 31 52 63 68 86 97 119 217 305 352", "to_the_nearest_spectators_Å": ["Al1–Cl(l) 2.31", "Al1–Cl(l) 2.76", "I4–Cl(l) 3.34"], "structure_Å": "Al1 0.00 0.00 3.57; I2 0.38 2.22 4.75; I3 -0.43 -1.67 5.42; I4 -2.41 0.31 2.40; Ir(s) -2.78 0.68 -0.35; Cl(l) 0.56 -1.73 2.14; Cl(l) 1.88 1.18 1.94; Cl(l) -5.42 -0.97 1.74"}}, "notes": ["AlI3* is bound differently on the clean face (Al to 1 Al and 1 Ir; I to 1 Ir; I to 1 Al and 1 Ir), so the two faces' values are of unlike states.", "The two faces' tops are bound in unlike ways, so their difference includes a change of path.", "In RPBE the reactant lies above the free molecule at this structure, so barriers and rates from that state mean little there."], "doubts": ["The barrier to getting through the layer from the gas has no estimate here, and may be what limits this step.", "Some of these results are doubtful; see the notes after them."], "notes_on_the_results": {"doubts": ["On PET-MAD 61 of 112 starts of AlI3* on the clean face broke up, so it may split as it lands. Its state is only the lowest that stayed whole."]}, "run_times": ["a search for a fragment's layers with the learned potential PET-MAD (80 atoms): 2,032 s on 16 vCPUs (AMD EPYC).", "anneals by molecular dynamics, and relaxations with a learned potential, and not DFT (72 atoms): 93 s on one shared H100.", "relaxations with a learned potential, and not DFT (72 atoms): 2 s on one shared H100.", "rev-vdW-DF2 relaxation of a slab in our DFT code, 4 runs (72 atoms): 51 to 123 s each on 16 vCPUs (AMD EPYC).", "rev-vdW-DF2 single point on a slab in our DFT code, with a search for lower electronic states, 4 runs (72 to 76 atoms): 19 to 885 s each on 16 vCPUs (AMD EPYC, Intel Xeon).", "a search for a fragment's poses with the learned potential PET-MAD (68 atoms): 512 s on 16 vCPUs (AMD EPYC).", "a search for a step's saddles with the learned potential PET-MAD, 2 runs (68 to 76 atoms): 450 to 1,179 s each on 16 vCPUs (Intel Xeon).", "a search for a fragment's poses among spectators with the learned potential PET-MAD (76 atoms): 325 s on 16 vCPUs (AMD EPYC).", "rev-vdW-DF2 search for a saddle and its ends in our DFT code, with the learned potential PET-MAD choosing the steps (76 atoms): 419 s on 16 vCPUs (AMD EPYC).", "r²SCAN+rVV10 single point on a slab in our DFT code, with a search for lower electronic states, 2 runs (72 to 76 atoms): 133 to 262 s each on 16 vCPUs (AMD EPYC, Intel Xeon).", "optB88-vdW single point on a slab in our DFT code, with a search for lower electronic states, 2 runs (72 to 76 atoms): 43 to 65 s each on 16 vCPUs (AMD EPYC, Intel Xeon).", "RPBE single point on a slab in our DFT code, with a search for lower electronic states, 2 runs (72 to 76 atoms): 34 to 35 s each on 16 vCPUs (AMD EPYC).", "rev-vdW-DF2 force constants of an adsorbate by finite differences in our DFT code (76 atoms): 346 s on 16 vCPUs (Intel Xeon)."]}